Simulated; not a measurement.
{"formula": "AcAg2", "space_group": "P6/mmm", "property": "optical response and colour of a metal", "method": {"name": "r²SCAN", "program": "dft", "known_error": "In our tests on 21 metals, its reflectance near 633 nm missed the measured one by 4 percentage points in the median, but by 19 to 28 in copper, TiN and AuAl₂, and in an earlier test by 38 in VN."}, "notes": ["The spectrum is that of independent particles, without local fields or spin–orbit coupling. The free electrons' damping isn't calculated, but taken as 0.1 eV. The transitions between bands are smeared by 0.1 eV, and their lifetimes, which would smooth peaks and dips, are left out.", "A reflectance is a flat surface's at normal incidence, and the colour is that of its mirror reflection in daylight. They and ε are means over polarisations. The film is free-standing and has that mean ε, and the sunlight is AM1.5G. The sphere is far smaller than the wavelength, and a value for a range is a mean over photon energy.", "r²SCAN puts the filled d bands of Ag too high, so any transitions from them begin too low, in a true metal by some tenths of an eV.", "The lowest plasmon is taken as the first energy at which ε₁ rises through zero with an ε₂ under 2, or under 5 if that zero is sharp. The strongest peak of energy loss can lie far higher. Over 8 eV ε₁ often grazes zero, so the plasmon can be many eV wide, and another zero could have counted. Its energy hasn't been tested against measurement."], "values": {"unscreened_plasma_energy_of_free_electrons_eV": 5.08, "least_unscreened_plasma_energy_over_polarisations_eV": 3.98, "polarisation_of_plasmon_and_onset": "across c", "lowest_plasmon_eV": 11.1, "interband_onset_eV": null, "reflectance_percent": {"450 nm": 61, "550 nm": 74, "633 nm": 79, "650 nm": 80}, "permittivity_at_633_nm": {"ε1": -15, "ε2": 8.3}, "interband_ε2": {"0.5 eV": 40, "0.75 eV": 38, "1 eV": 44, "1.25 eV": 43, "1.5 eV": 24, "2 eV": 7.4, "3 eV": 3.4, "5 eV": 4.6}, "plasmonic_quality_−ε1/ε2_at_633_nm": 1.8, "colour_CIELAB": {"L*": 89, "a*": 0, "b*": 12, "C*": 12}, "sunlight_absorbed_by_an_opaque_piece_percent": 28, "daylight_through_a_10_nm_film_percent": 46, "width_of_hyperbolic_range_eV": 0.0, "absorption_of_a_small_sphere_in_water_um2_per_um3": {"400 to 700 nm": 42, "700 to 1350 nm": 3.1}, "mean_interband_ε2_from_800_to_2500_nm": 39}, "structure": {"cell": {"a": 4.812, "c": 4.059}, "sites": [["Ac", "1a", 0, 0, 0], ["Ag", "2d", "1/3", "2/3", 0.5]], "relaxed_in": "r²SCAN", "starting_structure": "a guess, made by putting other elements into another crystal's structure, and relaxing or resizing it with learned potentials"}, "ground_state": {"method": "r²SCAN", "program": "dft", "energy_above_hull_meV_per_atom": 0, "magnetic_order": "none"}, "notes_on_the_results": {"notes": ["The free electrons' plasma energy is 5.08 eV (5.6 across c and 4.0 along c). The plasmon is given for light polarised across c, where the crystal conducts best. That polarisation's ε₁ first rises through zero at 3.43 eV, but with an ε₂ of 3.6 that is too damped to count as a plasmon. With such a loss a zero counts only if its width is under a fifth of its energy, and this one's width is 2.01 eV. The lowest zero that is sharp, or has little loss, is the plasmon at 11.10 eV. By axis, the lowest plasmons are: none under 8 eV (a zero at 3.43 eV is too damped) across c and 7.83 eV (a zero at 0.63 eV is too damped) along c.", "Up to 8 eV, the mean ε₂ of the transitions between bands has local peaks of 47 at 1.1 eV and 5.7 at 4.0 eV. For light polarised across c, the ε₂ of the transitions between bands is already over 1 at 0.3 eV, the lowest energy that is looked at, so no onset is given. A clear window, in which it stays under 1 just above the plasmon, is looked for only where the plasmon lies under 5 eV.", "At 633 nm, depending on the polarisation, it reflects 81% across c and 76% along c, a contrast of 6 points by the unrounded values.", "Between 0.5 and 5 eV, a small sphere of it in water absorbs with its most prominent peak at 2.91 eV, where its cross-section for each volume is 93 μm² per μm³ and ε is −3.2 + 2.9i for the polarisation that absorbs most. The sphere's plasmon needs ε₁ near −3.5 and a small ε₂.", "From 3.94 eV to 4.60 eV, ε₁ is negative for one polarisation and positive for another, and that is the widest of several such stretches. But to count as hyperbolic it has to be larger in size than ε₂ in both, and no such range is 0.05 eV wide. Within that stretch it comes nearest at 4.02 eV, where ε is 0.38 + 5.4i across c and −0.51 + 6.4i along c."]}, "run_times": {"this_property": ["r²SCAN single point with independent-particle optics (3 atoms, 891 k-points, 35 empty bands, k·p interpolation between the k-points): 27 min on 4 vCPUs (Intel Xeon)."]}}